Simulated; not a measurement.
{"formula": "SrVMnP2", "space_group": "I-4m2", "property": "magnetic moments under pressure", "method": {"name": "r²SCAN, from cells of slightly less and more volume with the shape and atoms relaxed, at 0 K", "program": "dft", "known_error": "In our tests of r²SCAN on three strongly magnetic metals, the net moment's fall with pressure was within 12% of the measured one in two of them, but three times too small in YFe₂, and in 29 crystals whose d ln m/d ln V was 1 or more, another meta-GGA found no magnetic order in half, and typically differed by a factor of two in the rest."}, "notes": ["r²SCAN can give V, Cr or Mn moments that are too large, or that the real metal lacks, and may then make it far too soft. In one test, on ten metals in which a third or more of the atoms were of those elements and had at least 1 μB, three bulk moduli were 24 to 43% below the measured ones, and the rest within 18%.", "The remaining notes are on the crystal's structure and ground state.", "r²SCAN can give a metal moments that are too large, or that the real one lacks, and can choose the wrong order."], "structure": {"cell": {"a": 3.917, "c": 12.556}, "sites": [["Sr", "2a", 0, 0, 0], ["V", "2c", 0, 0.5, 0.25], ["Mn", "2d", 0, 0.5, 0.75], ["P", "4e", 0, 0, 0.3612]], "relaxed_in": "r²SCAN", "starting_structure": "a calculated one from the Alexandria database"}, "values": {"log_moment_slope_with_log_volume": 0.85, "hydrostatic_bulk_modulus_GPa": 62.1}, "ground_state": {"method": "r²SCAN", "program": "dft", "energy_above_hull_meV_per_atom": 32, "magnetic_order": "ferrimagnetic"}, "notes_on_the_results": {"notes": ["With 2% less and more volume (steps of 0.02 in ln V), and the shape and atoms relaxed, in the same magnetic order, the pressure changes by +1.29 and −1.19 GPa, which is a bulk modulus of 62.1 GPa. Each 1% of volume changes a by 0.28% and c by 0.43%.", "The integral of the spin density's size, which is 1.18 μB per atom, changes by −1.74% when squeezed and by +1.66% when stretched, so d ln m/d ln V is 0.85. The net moment changes by −0.005 and +0.002 μB per formula unit."]}, "run_times": {"this_property": ["r²SCAN relaxation in a fixed cell, 5 runs (5 atoms, 972 k-points, spin-polarised): from 7 s (1 step) to 17 s (3 steps) on 16 vCPUs, summing to 62 s."]}}